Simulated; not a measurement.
{"property": "adsorption energy", "adsorbate": "MeSO3H", "adsorbate_name": "methanesulfonic acid", "adsorbate_formula": "CH4O3S", "surface": "Mo(110), with half a layer of O in threefold hollows (2×1)", "series": ["Adsorption of MeSO3H on metals with adsorbed O, changing the metal, with its usual cover of O", "Adsorption of MeSO3H on the metals, nitrides and oxides that meet in selective deposition, changing the surface"], "definition": "The energy of the slab with one adsorbate, less those of the relaxed clean slab and the free adsorbate, so that a negative one means binding. It has no zero-point, thermal or spin–orbit term.", "method": "Plane-wave PAW DFT, with a dipole correction and Gaussian smearing of 0.2 eV, extrapolated to none. r²SCAN+rVV10 relaxed the slabs at a cutoff of 570 eV with a Γ-centred 3×3 mesh. rev-vdW-DF2 and vdW-DF2 each relaxed the lowest structure and its references again, with no search of its own (so a looser form may be lower in it) and with the slab scaled to its own lattice, at 510 eV (570 for vdW-DF2). The free adsorbate is in a box, at Γ with 0.01 eV of smearing, relaxed from a conformer that the learned potential OrbMol chose. The DFT code's cutoffs are the middle of a smooth edge, and its single points have its search for lower electronic states. The slab's runs have no spin.", "slab": "The slab was cut from the bulk crystal, with 4 atomic layers. The lowest 2 are held at the bulk's places. Its cell has 64 Mo and 8 O, and one adsorbate on one side, which is 0.89 per nm².", "search": "The learned potential PET-MAD with D3 and another learned potential proposed poses from 240 starts and 48 further moves. DFT took a few steps in 16 trials, and went on to relax 10. The search was for the whole molecule, and didn't look for its reactions, whose products may lie much lower. Starts were put in contact, so a barrier may lie between the gas and a structure here.", "known_errors": "This sort of face wasn't checked against measurements. On others r²SCAN+rVV10 mostly bound small adsorbates too strongly, with mean errors of 23% for atoms, radicals and CO on bare metals, 31% for other molecules there and 41% on bare conducting compounds. Against the RPA on its own structures, on Cu, Ru, Mo and TiN, r²SCAN+rVV10 bound molecules more strongly by 0.42 eV on average (44%, in 38 cases), and atoms and radicals by 0.45 eV (12%, in 17). rev-vdW-DF2 did so by 21% and 13%. In 70 random cases, two searches that were at least as thorough as this one differed by over 0.05 eV in five (by up to 1.2 eV, or about 50%), and in a sixth only one of them found a minimum with the molecule whole. So a lower structure is missed in a few per cent or more. In 25 cases, 1.3 to 2 times the area moved the energy by 0.02 eV on average (1%), and 0.19 at most. On ten metallic faces two more held layers moved CO's and O's energies by 0.06 eV on average (2%), and by 0.13 at most.", "notes": ["The pattern of O is borrowed from W(110)."], "adsorption_energy_eV": {"r²SCAN+rVV10": -1.27, "rev-vdW-DF2": -1.09, "vdW-DF2": -0.93}, "agreement": "The 3 functionals agree on the sign. They span 0.34 eV, or 27% of r²SCAN+rVV10's value.", "lower_product_from_another_start": {"about": "So in r²SCAN+rVV10 the whole adsorbate is at best metastable. The barrier to this wasn't calculated and may be high, and other products may lie lower.", "binding": "It is split into CH3O3S (bonded to the surface's Mo) and H (bonded to the surface's O). Within the adsorbate 1 O–H bond opened.", "energy_from_the_same_zero_eV": {"r²SCAN+rVV10": -2.02, "rev-vdW-DF2": -1.68, "vdW-DF2": -1.44}}, "log10_of_the_desorption_rate_per_s": {"about": "Only an estimate, which takes the binding energy for the barrier. Its prefactor of 1e16 per second is assumed, and could be off by two or three powers of ten. Each 0.1 eV of error in the energy is about another, and r²SCAN+rVV10 mostly binds too strongly, so the true rate is probably higher, and may lie outside the range. A reaction may come first.", "150 °C": {"r²SCAN+rVV10": 1, "range_over_the_functionals": [1, 5]}, "300 °C": {"r²SCAN+rVV10": 5, "range_over_the_functionals": [5, 8]}}, "in_r²SCAN+rVV10": {"geometry": {"about": "A bond here is a distance within 0.4 Å of the sum of two covalent radii, or 0.3 Å with H.", "binding": "1 of its O is bonded to 1 Mo of the surface. It donates 1 hydrogen bond.", "bonds_to_the_surface": {"adsorbate O (which had bonds to 1 S) to surface Mo (which had 1 O among its neighbours)": {"ang": [2.23], "bond_index_ICOBI": [0.25]}}, "hydrogen_bonds_ang": [{"adsorbate O–H···O": 1.48}], "height_of_its_lowest_O_over_the_outermost_O_ang": 1.05, "its_most_changed_bonds_free_and_adsorbed_ang": {"O–H": [[0.967, 1.04]], "S–O": [[1.607, 1.538], [1.432, 1.482], [1.424, 1.421]]}, "largest_move_in_the_slab_but_for_H_ang": {"O": 0.13}, "shortest_distance_to_its_periodic_images_ang": 7.56}, "parts_of_the_energy_eV": {"straining_the_slab": 0.19, "straining_the_adsorbate": 0.36, "joining_the_two_in_those_shapes": -1.82}, "rVV10's_term_within_the_whole_eV": -0.38, "bader_charges_e": {"net_on_the_adsorbate's_atoms": 0.01, "at_its_closest_bonds_before_and_after": {"adsorbate O (which had bonds to 1 S)": [-1.38, -1.41], "surface Mo (which had 1 O among its neighbours)": [0.37, 0.55]}}, "dipole_of_the_free_adsorbate_debye": 3.8, "work_function_clean_and_covered_eV": [5.17, 4.94], "d_band_centre_of_the_clean_site_from_the_fermi_level_eV": {"Mo": -0.37}, "other_relaxed_structures": [{"binding": "1 of its O is bonded to 1 Mo of the surface. It donates 1 hydrogen bond.", "closest_bonds": ["adsorbate O (which had bonds to 1 S) to surface Mo (which had 1 O among its neighbours), 2.22 Å"], "energy_from_the_same_zero_eV": -1.24}], "structure": {"about": "In Å, from the slab's nearest atom, with z along the outward normal.", "cell_ang": [[10.891, 0.0, 0.0], [-3.63, 10.268, 0.0], [0.0, 0.0, 29.0]], "adsorbate": ["C -2.03 2.93 2.78", "S -2.22 1.24 2.35", "O -2.97 0.57 3.35", "O -2.81 1.17 0.99", "O -0.78 0.70 2.29", "H -1.53 2.97 3.75", "H -3.03 3.35 2.86", "H -1.45 3.43 2.01", "H -0.45 0.42 1.34"], "nearest_atoms_of_the_slab": ["O 0.00 0.00 0.00", "Mo -2.33 1.68 -1.13", "O -0.78 2.62 -0.04", "O -1.79 5.12 -0.07", "Mo 0.55 1.62 -1.20", "Mo -4.92 1.61 -1.19", "Mo -1.41 -0.86 -1.27", "O -5.44 -0.03 -0.08", "Mo -4.00 -0.97 -1.19", "Mo 1.45 -0.95 -1.16", "Mo -0.36 4.19 -1.21", "O 0.92 -2.58 -0.05", "Mo -3.20 4.29 -1.26"]}}, "as_the_other_functionals_relaxed_it": {"rev-vdW-DF2": {"lattice_longer_by_percent": 0.1, "bond_from_its_O_to_Mo_ang": 2.24}, "vdW-DF2": {"lattice_longer_by_percent": 2.7, "bond_from_its_O_to_Mo_ang": 2.38}}, "orbital_levels_from_the_vacuum_eV": {"about": "An empty level within 1.2 eV of the vacuum is left out.", "r²SCAN+rVV10": {"free_adsorbate": {"highest_filled": -7.95}}}, "runs_below": "They are those on the slab with its adsorbate, and any that ran out of memory. The references' had like inputs, and are left out with their warnings. The first steps were stopped after six on purpose, which the DFT code can call a failure.", "run_times": ["relaxations with a learned potential, and not DFT (81 atoms): 54 s on one shared H100.", "search for poses with the learned potential PET-MAD-S 1.6.0 and D3 (81 atoms): 725 s on 16 vCPUs (Intel Xeon).", "r²SCAN+rVV10 first steps from several poses in the DFT code, 5 runs (81 atoms): 1,178 to 2,833 s each on 8 vCPUs (AMD EPYC).", "r²SCAN+rVV10 relaxation, 9 runs (81 atoms): 425 to 2,153 s each on 8 vCPUs (AMD EPYC).", "r²SCAN+rVV10 single point, 3 runs (81 atoms): 244 to 668 s each on 16 vCPUs (AMD EPYC).", "run in the DFT code that needed more memory, 3 runs: 156 to 353 s each on 8 vCPUs (AMD EPYC).", "rev-vdW-DF2 relaxation, 2 runs (81 atoms): 571 to 591 s each on 8 vCPUs (AMD EPYC, Intel Xeon).", "rev-vdW-DF2 single point, 2 runs (81 atoms): 135 to 305 s each on 16 vCPUs (AMD EPYC, Intel Xeon).", "vdW-DF2 relaxation, 2 runs (81 atoms): 379 to 482 s each on 16 vCPUs (AMD EPYC).", "vdW-DF2 single point, 2 runs (81 atoms): 105 to 115 s each on 16 vCPUs (AMD EPYC)."]}